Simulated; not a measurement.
{"material": "amorphous Ni₈₀Si₂₀", "nominal_atomic_percent": {"Ni": 80.0, "Si": 20.0}, "how_its_cells_were_made": "The learned potential PET-MAD-S 1.6 cooled 6 melts of about 100 atoms (starting temperature 1700 to 1900 K) at 19 to 57 K/ps, with its pressure corrected to DFT's, to 45% of their starting temperature, and then to 300 K in a few ps. VASP, in r²SCAN at one k-point, with collinear spin from a ferromagnetic start, then relaxed each glass's atoms and volume at 0 K. So fast a quench leaves more disorder than a real glass has, and the composition may really crystallise or unmix.", "cell": "Number 1 of 5. One cell's values scatter about the glass's.", "atoms_in_the_cell": {"Ni": 80, "Si": 20}, "structure": {"method": "A learned potential's quench, relaxed in r²SCAN by VASP.", "cubic_cell_side_angstrom": 10.24, "positions_angstrom": {"Ni": [[5.04, 1.04, 3.54], [0.21, 4.72, 3.42], [3.08, 8.68, 10.06], [5.83, 0.39, 7.38], [8.68, 6.01, 2.1], [2.5, 6.19, 2.88], [6.38, 5.44, 2.31], [8.69, 3.56, 4.88], [3.95, 8.72, 7.71], [10.23, 5.5, 7.85], [0.65, 0.22, 2.31], [6.92, 6.67, 8.34], [0.75, 9.93, 0.07], [7.44, 2.67, 8.63], [2.95, 1.91, 5.04], [0.72, 7.68, 6.96], [6.97, 0.1, 5.31], [5.84, 3.1, 2.05], [1.4, 6.7, 4.81], [9.76, 8.29, 1.68], [4.39, 0.32, 9.33], [5.86, 6.78, 4.09], [0.93, 2.14, 0.83], [6.95, 2.7, 6.33], [9.55, 1.53, 9.35], [5.82, 4.48, 8.33], [1.94, 8.33, 1.9], [7.25, 4.5, 0.19], [4.5, 6.2, 7.39], [8.81, 9.89, 3.52], [6.98, 0.5, 9.66], [8.11, 8.55, 10.04], [9.03, 6.12, 10.04], [9.47, 2.95, 7.17], [1.12, 5.18, 9.85], [4.67, 2.4, 8.1], [9.54, 9.31, 5.79], [2.1, 1.21, 9.12], [2.74, 0.12, 3.51], [3.28, 4.5, 8.72], [7.42, 7.99, 2.36], [2.57, 4.15, 4.18], [2.73, 0.6, 1.09], [4.62, 7.1, 1.94], [9.46, 2.08, 2.91], [8.0, 4.76, 7.14], [5.85, 4.01, 4.36], [2.05, 5.08, 6.58], [7.63, 8.89, 7.32], [5.81, 8.91, 0.73], [3.44, 8.09, 4.05], [7.9, 2.27, 0.92], [0.69, 0.79, 4.63], [7.18, 1.98, 3.8], [3.42, 2.73, 0.11], [7.0, 0.24, 2.11], [2.06, 9.38, 5.81], [0.81, 3.09, 5.42], [4.77, 4.86, 0.48], [5.67, 9.03, 3.59], [3.55, 2.5, 2.54], [3.29, 0.73, 7.15], [0.74, 1.05, 7.04], [9.76, 4.01, 1.13], [9.47, 7.34, 3.92], [4.32, 3.89, 6.29], [1.04, 3.21, 8.78], [8.59, 6.9, 6.23], [4.41, 9.89, 5.42], [2.03, 4.17, 1.62], [5.7, 7.97, 6.17], [3.99, 5.83, 4.95], [9.79, 9.55, 8.32], [7.85, 5.62, 4.34], [2.83, 6.33, 0.54], [0.69, 7.64, 9.78], [8.31, 0.86, 7.35], [2.44, 6.8, 8.44], [5.07, 1.06, 1.15], [4.77, 7.0, 9.56]], "Si": [[1.8, 9.33, 8.22], [6.74, 6.72, 0.5], [8.92, 1.39, 5.29], [7.56, 8.25, 4.75], [0.63, 6.23, 1.57], [9.14, 3.96, 9.22], [8.0, 3.86, 2.67], [10.05, 5.24, 5.62], [4.23, 4.73, 2.73], [4.05, 9.31, 2.03], [5.73, 2.76, 10.05], [5.95, 8.8, 8.75], [1.41, 2.43, 3.15], [8.96, 0.24, 1.0], [2.44, 2.84, 7.12], [2.99, 7.35, 6.23], [0.88, 8.83, 3.9], [6.18, 5.53, 6.09], [5.12, 1.82, 5.63], [9.11, 7.45, 8.3]]}}, "density": {"method": "The volume that VASP's r²SCAN gave after the learned potential's quench.", "known_error": "Against 31 measured amorphous metals it was 3% high on average, and its root-mean-square error in a change was 9%.", "g_per_cm3": 8.13}}